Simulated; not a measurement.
{"series": "Scattering at Ir(100), with roughness on the atoms' scale", "what_changes": "the roughness", "about": "These values are gathered from the members' own records, and the series may have further members that aren't given here. A pair of members is compared in the methods that have both. The methods disagree on it if two put it in opposite orders, each by more than any stated margin, and it's otherwise too close to tell if one is within that margin. Signs are counted likewise. A percentage is null where the mean size is within the margin. Agreement between methods doesn't show that they're right.", "quantities": [{"quantity": "drift_lost", "methods_and_checks": ["Plane-wave PAW DFT in the DFT code gave the probabilities with which the face reflects each Bloch state at the Fermi level of a half-infinite crystal into each other one. Boltzmann's equation then gave what that costs a current along the face, with the crystal's own band velocities and one mean free path for all states. Nothing is fitted. Structures were relaxed in r²SCAN (with rVV10 under a sheet), in cells about 1 nm wide, but for steps and ordered layers. A learned potential first relaxed any defects and roughness, and annealed or melted any cover that was laid at random, which may have ordered. All methods share those structures. Faces and their endings were chosen by their geometry, and not by their energies. drift_lost is 0 for a face that keeps every electron's velocity along it, and 1 for a diffuse one, and it passes 1 where electrons are turned back. One minus it is the specularity that gives a thick film the same resistivity under Fuchs' boundary condition on this crystal's own Fermi surface. That isn't the one that the free-electron formula would fit, nor the share that keeps its wavevector. The added resistivity times the thickness is for one such face on a film that is much thicker than the mean free path, and doesn't depend on that path. Both are means over the current's directions in the face, unless one is named. A point defect's cross-section is the rise in drift_lost over the flat bare face's, times the area for each defect. The atoms are frozen. Left out are roughness on scales beyond the cell, any conduction by surface states or by a covering layer itself, collisions while an electron lingers at the face, and a thin film's own quantised bands. This method missed its lab check. The main method differed from 14 measured rises in resistivity of thin single-crystal films, of 6 elemental metals, by a factor of 1.8 on average (all too low), with a guessed roughness or cover and the other face diffuse. In the one magnet it was over fourfold too low. It differed from 12 measured effects of covering or roughening a face by a factor of 2.0 on average, and on differences between one metal's covers did hardly better than predicting none. Nearly all of those measurements are from one laboratory. No compound has a firm check. Earlier calculations of scattering at faces missed too. For adsorbates in eight small cells, a cutoff of 570 eV, a thicker slab and a denser self-consistent mesh each moved drift_lost by at most 1.5%, four times the summed k-points by at most 3% (but one bare face's by 7%), and a deeper and finer relaxation by at most 6%. Cells 1.5 times as wide moved it by at most 3% for four rough faces and by +13% for an oxidised one, and raised four lone adsorbates' cross-sections by 0 to 23%. A smearing of 0.2 eV can itself change a face's reflections. Quantum wave packets, in tight-binding models fitted to DFT, were run on wide unrelaxed films 4 to 10 nm thick, with a lifetime of 15 fs. Their rise over the bulk's resistivity was the following multiple of this model's for the same finite film: 1.07 to 1.4 for rough Cu(111) and Cu(100), 1.4 to 1.6 for rough Rh(111), 1.6 to 2.4 for rough Mo(100), 0.8 to 0.9 for flat Cu(111), 1.2 to 1.3 for flat Rh(111), and 1.6 to 1.9 for flat Mo(100). On flat Cu(100) they gave a rise of 2 to 4%, where this model gives under 0.5%."], "members": [{"member": "flat and bare", "r²SCAN": 0.267, "PBEsol": 0.263, "LAK": 0.266, "PBEsol+SOC": 0.269}, {"member": "a quarter of a further layer, on random sites", "note": "A whole layer of the conductor is 1.92 Å thick.", "r²SCAN": 0.714, "PBEsol": 0.712, "LAK": 0.712, "PBEsol+SOC": 0.729}, {"member": "half of a further layer, on random sites", "note": "A whole layer of the conductor is 1.92 Å thick.", "r²SCAN": 0.858, "PBEsol": 0.841, "LAK": 0.856, "PBEsol+SOC": 0.834}, {"member": "three quarters of a further layer, on random sites", "note": "A whole layer of the conductor is 1.92 Å thick.", "r²SCAN": 0.812, "PBEsol": 0.798, "LAK": 0.813, "PBEsol+SOC": 0.797}, {"member": "about half of a further layer, on the sites nearest to one point", "note": "It has one in each 118 Å². A whole layer of the conductor is 1.92 Å thick.", "r²SCAN": 0.789, "PBEsol": 0.781, "LAK": 0.787, "PBEsol+SOC": 0.79}, {"member": "about one further layer's atoms, heaped two layers high about one point", "note": "It has one in each 118 Å². A whole layer of the conductor is 1.92 Å thick.", "r²SCAN": 0.917, "PBEsol": 0.898, "LAK": 0.919, "PBEsol+SOC": 0.874}, {"member": "half of a further layer, as a strip between two straight steps", "note": "A whole layer of the conductor is 1.92 Å thick. Its steps are about 13.6 Å apart.", "r²SCAN": 0.546, "PBEsol": 0.551, "LAK": 0.542, "PBEsol+SOC": 0.554}], "agreement": {"margin": 0.02, "all methods": {"on_each_member's_sign": {"agree": 7, "disagree": 0}, "on_each_pair's_order": {"agree": 20, "disagree": 0, "too_close_to_tell": 1}}, "PBEsol against r²SCAN": {"on_each_member's_sign": {"agree": 7, "disagree": 0}, "on_each_pair's_order": {"agree": 20, "disagree": 0, "too_close_to_tell": 1}, "mean_difference": -0.00843, "mean_absolute_difference_as_percent_of_the_mean_size": 1.4, "mean_absolute_difference_in_changes_between_members_as_percent_of_their_mean_size": 4.2}, "LAK against r²SCAN": {"on_each_member's_sign": {"agree": 7, "disagree": 0}, "on_each_pair's_order": {"agree": 21, "disagree": 0}, "mean_difference": -0.00114, "mean_absolute_difference_as_percent_of_the_mean_size": 0.3, "mean_absolute_difference_in_changes_between_members_as_percent_of_their_mean_size": 0.9}, "PBEsol+SOC against r²SCAN": {"on_each_member's_sign": {"agree": 7, "disagree": 0}, "on_each_pair's_order": {"agree": 20, "disagree": 0, "too_close_to_tell": 1}, "mean_difference": -0.008, "mean_absolute_difference_as_percent_of_the_mean_size": 2.2, "mean_absolute_difference_in_changes_between_members_as_percent_of_their_mean_size": 9.5}}}]}